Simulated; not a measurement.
{"formula": "KMg3In2", "space_group": "Immm", "property": "optical response and colour of a metal", "method": {"name": "r²SCAN", "program": "dft", "known_error": "In our tests on 21 metals, its reflectance near 633 nm missed the measured one by 4 percentage points in the median, but by 19 to 28 in copper, TiN and AuAl₂, and in an earlier test by 38 in VN."}, "notes": ["The spectrum is that of independent particles, without local fields or spin–orbit coupling. The free electrons' damping isn't calculated, but taken as 0.1 eV. The transitions between bands are smeared by 0.1 eV, and their lifetimes, which would smooth peaks and dips, are left out.", "A reflectance is a flat surface's at normal incidence, and the colour is that of its mirror reflection in daylight. They and ε are means over polarisations. The film is free-standing and has that mean ε, and the sunlight is AM1.5G. The sphere is far smaller than the wavelength, and a value for a range is a mean over photon energy.", "The lowest plasmon is taken as the first energy at which ε₁ rises through zero with an ε₂ under 2, or under 5 if that zero is sharp. The strongest peak of energy loss can lie far higher. Over 8 eV ε₁ often grazes zero, so the plasmon can be many eV wide, and another zero could have counted. Its energy hasn't been tested against measurement."], "values": {"unscreened_plasma_energy_of_free_electrons_eV": 4.11, "least_unscreened_plasma_energy_over_polarisations_eV": 2.95, "polarisation_of_plasmon_and_onset": "along a", "lowest_plasmon_eV": 10.15, "interband_onset_eV": null, "reflectance_percent": {"450 nm": 66, "550 nm": 63, "633 nm": 57, "650 nm": 56}, "permittivity_at_633_nm": {"ε1": 2.1, "ε2": 27}, "interband_ε2": {"0.5 eV": 38, "0.75 eV": 30, "1 eV": 20, "1.25 eV": 14, "1.5 eV": 14, "2 eV": 27, "3 eV": 12, "5 eV": 1.7}, "colour_CIELAB": {"L*": 83, "a*": -2, "b*": -3, "C*": 4}, "sunlight_absorbed_by_an_opaque_piece_percent": 38, "daylight_through_a_10_nm_film_percent": 17, "width_of_hyperbolic_range_eV": 0.07, "absorption_of_a_small_sphere_in_water_um2_per_um3": {"400 to 700 nm": 14, "700 to 1350 nm": 6.1}, "mean_interband_ε2_from_800_to_2500_nm": 22}, "structure": {"cell": {"a": 4.424, "b": 8.553, "c": 17.621}, "sites": [["K", "4i", 0, 0, 0.4039], ["Mg", "4j", 0.5, 0, 0.0828], ["Mg", "8l", 0, 0.1902, 0.1788], ["In", "4g", 0, 0.1893, 0], ["In", "4j", 0.5, 0, 0.2473]], "relaxed_in": "r²SCAN", "starting_structure": "a calculated one from the Alexandria database"}, "ground_state": {"method": "r²SCAN", "program": "dft", "energy_above_hull_meV_per_atom": 26, "magnetic_order": "none"}, "notes_on_the_results": {"notes": ["The free electrons' plasma energy is 4.11 eV (5.6 along a, 2.9 along b and 3.3 along c). The plasmon is given for light polarised along a, where the crystal conducts best. With the transitions between bands, the lowest plasmon lies at 10.15 eV, where that polarisation's ε₁ rises through zero and ε₂, with the free electrons' part, is 0.22.", "Up to 8 eV, the mean ε₂ of the transitions between bands has a local peak of 27 at 2.0 eV. For light polarised along a, the ε₂ of the transitions between bands is already over 1 at 0.3 eV, the lowest energy that is looked at, so no onset is given. A clear window, in which it stays under 1 just above the plasmon, is looked for only where the plasmon lies under 5 eV.", "At 633 nm, by axis, ε is −1.5 + 17i along a, 11 + 28i along b and −3.6 + 35i along c. Depending on the polarisation, it reflects 53% along a, 55% along b and 64% along c, a contrast of 11 points.", "The absorption of a small sphere of it in water has no strong, clear peak between 0.5 and 5 eV, but rises to 264 μm² per μm³ by 5 eV. The sphere's plasmon needs ε₁ near −3.5 and a small ε₂.", "From 1.39 eV to 1.46 eV the crystal is hyperbolic: ε₁ is negative for one polarisation and positive for another, and in both larger in size than ε₂. The loss matters least at 1.44 eV, where ε is −11 + 10i along a, 13 + 12i along b and 6.4 + 19i along c. Its lower end is set by the positive ε₁, and just beyond it ε is 11 + 11i along b. Its upper end is set by the negative ε₁, and just beyond it ε is −9.9 + 10i along a."]}, "run_times": {"this_property": ["r²SCAN single point with independent-particle optics (12 atoms, 192 k-points, 96-point k-mesh for the optics, 158 bands, k·p interpolation between the k-points): 2.5 min on 4 vCPUs (Intel Xeon)."]}}